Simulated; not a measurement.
{"formula": "VCl2", "space_group": "P-3m1", "property": "relaxed structure and formation energy", "method": {"name": "r²SCAN+U+rVV10 (U = 1 eV on V)", "program": "dft", "known_error": "On oxides and halides with a U in our tests, it missed measured formation enthalpies by 0.03 eV per atom and volumes by 2% on average. Its competing phases and elements may have used any of our builds. Put on one zero, their energies agreed within 0.13 meV per atom in nine of ten, but about one magnetic run in fifty ended in another state."}, "notes": ["A learned potential took the relaxation's first steps, and DFT finished it. No distortion of lower symmetry was looked for, except any that an order of spins or orbitals brings, so the crystal may be unstable against one.", "The hull is built from a list of measured and predicted phases of these elements, in the same method. Most of those were relaxed by a learned potential and then loosely by DFT, which in a few left the potential's cell as it was.", "The energies of the metals with a U, and of O₂, F₂ and Cl₂, each have a shift that is fitted to measured formation enthalpies.", "The formation energy is relative to V's fitted energy and Cl₂'s fitted energy.", "Its gap is called direct or indirect in the zone of the magnetic cell, which is 4 times as large as the crystal's primitive cell and folds its bands.", "In our tests on five chlorides and bromides, the gap in r²SCAN with a U was up to 1.5 eV too narrow.", "r²SCAN+U+rVV10 can choose the wrong magnetic order, or give one to a crystal that really has none."], "caution": "Some of these results are doubtful; see the notes after them.", "structure": {"cell": {"a": 3.585, "c": 5.802}, "sites": [["V", "1a", 0, 0, 0], ["Cl", "2d", "1/3", "2/3", 0.2395]], "relaxed_in": "r²SCAN+U+rVV10 (U = 1 eV on V)", "before_relaxation": {"source": "a calculated one from the Materials Project", "space_group": "P-3m1", "cell": {"a": 3.639, "c": 6.091}, "sites": [["V", "1a", 0, 0, 0], ["Cl", "2d", "1/3", "2/3", 0.2217]]}}, "values": {"formation_energy_eV_per_atom": -1.623, "energy_above_hull_meV_per_atom": 0, "band_gap_eV": 3.24, "gap_is_direct": true, "least_direct_gap_eV": 3.24, "density_g_per_cm3": 3.13, "volume_Å3_per_atom": 21.52, "magnetic_order": "antiferromagnetic", "kind_of_order_is_decided_in_this_method": true, "net_moment_μB_per_formula_unit": 0.0, "dimensions_of_bonding": 2, "is_polar": false, "nearest_neighbours_Å": {"V–Cl": 2.49}, "neighbours": {"V": "6 Cl at 2.49 Å [VCl₆ octahedron]", "Cl": "3 V at 2.49 Å"}, "shortest_distances_of_other_pairs_Å": {"V–V": 3.58}, "lowest_mixture_of_other_formulas": [{"formula": "V3Cl8", "space_group": "P-3m1", "share_of_atoms": 0.917, "formation_energy_eV_per_atom": -1.523, "structure_is_by_analogy": true}, {"formula": "V", "share_of_atoms": 0.083}], "energy_above_that_mixture_meV_per_atom": -226}, "measured": ["Measured at an unlisted temperature: a = 3.600 Å and c = 5.830 Å (Acta Chemica Scandinavica 13, 2146, 1959; COD 1528165). The relaxed volume is 1.3% smaller. Only the cell is compared, since that entry's coordinates are uncertain.", "The measured magnetic order is antiferromagnetic, in a 120° pattern, by neutron scattering, at low temperature (quoted by McGuire, arXiv:1704.08225, 2017).", "The measured Néel temperature is 36 K, by neutron diffraction, on a powder (quoted by McGuire, arXiv:1704.08225, 2017).", "The measured direction of the moments is in the ac plane, in a 120° structure, by neutron polarisation analysis (quoted by Collins and Petrenko, arXiv:cond-mat/9706153, 1997).", "The measured Weiss temperature is −437 K (quoted by McGuire, arXiv:1704.08225, 2017).", "A real order can be non-collinear, or repeat over a longer distance than any of the few arrangements that are calculated.", "Measured: density 3.09 g/cm³ (hexagonal).", "Measured: density 3.09 g/cm³ (293 K).", "Measured: formation enthalpy -108 kcal/mol (298 K).", "Measured: formation enthalpy -452 kJ/mol (298 K).", "Measured: formation enthalpy -452 kJ/mol, or -1.56 eV/atom (298 K)."], "notes_on_the_results": {"notes": ["Through its 6 Cl, V shares edges with 6 V.", "The strongest bonds, judged by their lengths, form layers, and the shortest contact between those is Cl–Cl at 3.66 Å.", "Another structure of this formula, one built by analogy with a form of MnCl₂, in space group R-3m, is level with the crystal, and has nearly the same volume.", "The lowest calculated mixture of competing phases rests on the fitted energy of V, with which that metal's compounds are usually off by 0.1 eV for each of its atoms, and seldom by over 0.3. Alloys and other metal-rich compounds of V are left out in r²SCAN+U+rVV10, and one of them might lower the mixture.", "A non-collinear magnetic order, of which none was calculated, is likely to be lower.", "In its magnetic order, a distortion strains the crystal by up to 0.7% and shifts atoms by up to 0.03 Å, which is averaged out in the structure that is given.", "Occupations of the d shells' natural orbitals, out of 1 for each spin, with U = 1 eV on V: V, majority 0.99 × 2, 0.98, 0.16 × 2 and minority 0.13 × 2, 0.04 × 2, 0.03."]}, "run_times": {"relaxation_and_ground_state": ["r²SCAN+U+rVV10 single point, 11 runs: from 4 s (3 atoms, 196 k-points, light settings) to 11 s (12 atoms, 48 k-points, spin-polarised, light settings) on 4 vCPUs (AMD EPYC), summing to 80 s.", "r²SCAN+U+rVV10 single point (12 atoms, 48 k-points, spin-polarised, light settings): 6 s on 16 vCPUs (AMD EPYC).", "r²SCAN+U+rVV10 relaxation, 2 runs (3 atoms, 196 k-points, spin-polarised): 5 s (2 steps) and 7 s (7 steps) on 4 vCPUs (AMD EPYC).", "r²SCAN+U+rVV10 relaxation, 5 runs (spin-polarised): from 6 s (3 atoms, 700 k-points, 2 steps) to 17 s (12 atoms, 288 k-points, 2 steps) on 16 vCPUs, summing to 52 s.", "r²SCAN+U+rVV10 single point with band energies, 2 runs (12 atoms, 288 k-points, spin-polarised): 16 s (bands at 54 k-points) and 32 s (bands at 75 k-points) on 16 vCPUs.", "Together these used 34 vCPU-minutes."]}}